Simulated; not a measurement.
{"formula": "ZnTe", "space_group": "F-43m", "property": "sound speeds, the Debye temperature, and rough estimates of the thermal conductivity", "method": {"name": "Christoffel's equation for sound, starting from the crystal as relaxed in MS2", "program": "VASP 6.6.1", "run_in": "MS2", "by_quantity": ["Debye temperature, longitudinal speed of sound, transverse speed of sound: MS2, from the elastic constants"], "in_general": "The elastic constants, from strained cells in the ground state's own method, give the speeds and the Debye temperature. Cahill's model gives the conductivity of a glass, and Slack's formula a rough one for the crystal, with no scattering calculated and the anharmonicity guessed from Poisson's ratio. In our test on 51 measured crystals, with r²SCAN's elastic constants, Slack's was typically off by a factor of 2.6, either way. The ground state's own program gives the stresses. Our own scripts fit the elastic constants to them, and apply the published formulas."}, "structure": {"cell": {"a": 6.07}, "sites": [["Zn", "4a", 0, 0, 0], ["Te", "4c", 0.25, 0.25, 0.25]], "relaxed_in": "MS2", "starting_structure": "a measured one from the Crystallography Open Database"}, "values": {"longitudinal_sound_speed_of_a_polycrystal_in_km/s": 3.82, "shear_sound_speed_of_a_polycrystal_in_km/s": 2.1, "Debye_mean_of_the_sound_speeds_in_km/s": 2.32, "highest_sound_speed_in_any_direction_in_km/s": 4.08, "lowest_sound_speed_in_any_direction_in_km/s": 1.68, "acoustic_impedance_of_a_polycrystal_in_MRayl": 21.9, "Debye_temperature_from_the_elastic_constants_in_K": 228, "least_lattice_thermal_conductivity_at_300_K_by_Cahill's_model_in_W/(m_K)": 0.47, "lattice_thermal_conductivity_at_300_K_by_Slack's_formula_in_W/(m_K)": 8.2}, "notes_on_the_results": {"notes": ["Sound, from the elastic constants by VASP's MS2: in a polycrystal 3.82 km/s lengthwise and 2.10 in shear, from a bulk modulus of 49.8 GPa, a shear modulus of 25.4 GPa and a density of 5.73 g/cm³. Its acoustic impedance is 21.9 MRayl.", "The three waves' speeds in km/s are 3.53, 2.44 and 2.44 along a. Over all directions they range from 1.68 to 4.08.", "Debye temperature: 228 K, from a mean speed of 2.32 km/s, which is over the single crystal's directions and weights the slowest waves most.", "Cahill's model gives 0.47 W/(m K) at 300 K for the conductivity that its lattice would have as a glass, which is roughly the least that it could have.", "Slack's formula gives 8.2 W/(m K) at 300 K, for 2 atoms in the primitive cell and a Grüneisen parameter of 1.67, which is only guessed from Poisson's ratio, 0.28. No scattering of phonons was calculated."]}, "run_times": {"this_calculation": ["The learned potential PET-OMat, finite-difference Hessian to precondition DFT's relaxation, 2 runs (2 atoms): 8 s each on 4 vCPUs (AMD EPYC).", "VASP, MS2 relaxation in a fixed cell for the elastic constants, 2 runs (2 atoms, 7×7×7 k-mesh): 1.8 min (2 steps) and 3.3 min (3 steps) on 4 vCPUs.", "Together these used 22 vCPU-minutes."]}}